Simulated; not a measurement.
{"formula": "Y3Ag4ScS8", "space_group": "R-3m", "property": "Bader charges", "method": {"name": "r²SCAN+rVV10, with Bader's analysis of the density", "program": "our DFT code", "known_error": "In our tests on over 100 crystals, our DFT code's and VASP's mean charges of an element differed by 0.01 e in the median, and by about 0.3 e at most, in perchlorates, where our DFT code's match a calculation with all the electrons."}, "notes": ["A Bader charge is not an oxidation state: in a salt it's usually smaller, and in an alloy it also counts how the atoms share the space.", "Our own script averages the atoms' charges, and gives any maximum of the density on a bond between two like atoms of a non-metal or metalloid to those atoms.", "The remaining notes are on the crystal's structure and ground state.", "r²SCAN+rVV10 puts Cu's and Ag's filled d levels too high, so such a compound's gap is typically 0.6 to 1.1 eV too narrow, and can close."], "values": {"mean_charges_e": {"Ag": 0.5, "Y": 2.02, "Sc": 1.89, "S": -1.24}, "mean_basin_volumes_Å3": {"Ag": 18.5, "Y": 14.1, "Sc": 10.5, "S": 25.4}}, "structure": {"cell": {"a": 7.877, "c": 18.436}, "sites": [["Ag", "3a", 0, 0, 0], ["Ag", "9e", 0.5, 0, 0], ["Y", "9d", 0.5, 0, 0.5], ["Sc", "3b", 0, 0, 0.5], ["S", "6c", 0, 0, 0.2475], ["S", "18h", 0.1613, 0.8387, 0.579]], "relaxed_in": "r²SCAN+rVV10", "starting_structure": "a calculated one from the Alexandria database"}, "ground_state": {"method": "r²SCAN+rVV10", "program": "our DFT code", "energy_above_hull_meV_per_atom": 38, "magnetic_order": "none"}, "notes_on_the_results": {"notes": ["The remaining notes are on the crystal's structure and ground state.", "The crystal's relaxation began in space group C2/m with 16 atoms in the primitive cell, and ended within 0.03 Å of the higher symmetry of space group R-3m."]}, "run_times": {"this_property": ["Our DFT code, r²SCAN+rVV10 single point with Bader charges (16 atoms, 5×5×5 k-mesh): 24 s on 4 vCPUs (AMD EPYC)."]}}